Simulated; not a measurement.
{"property": "capture of carriers at a defect's level", "host": "α-quartz SiO₂", "formula": "SiO2", "space_group": "P3_221", "defect": "Ir on a site of Si", "symbol": "Ir_Si", "level": "(+1/0)", "method": "Every value is calculated by DFT, and not measured, in our plane-wave PAW DFT code. Each is under its method's name: the screened hybrid HSE06; DD-r²SCAN, which is r²SCAN with a share of 1/ε∞ = 0.417 of unscreened exact exchange; the middle-range hybrid HISS; or plain r²SCAN, whose gap is too narrow. The cell has 144 sites, on r²SCAN's lattice, with one mean-value k-point and smooth cutoffs centred on 510 eV (HSE06 and HISS) and 570 eV (DD-r²SCAN and r²SCAN). Each charge's start came from a search of many sites, shapes and spins in r²SCAN and HSE06. HSE06 relaxed those starts. To find two states that a downhill path joins, one charge's structure is then given the other charge and relaxed. Each method relaxed both states at those spins, and followed each along the line through the minima, with closed shells kept unpolarised. Lower electronic states were searched for at both minima's structures, and not at the other points. The points take a looser SCF tolerance than the default, which moved a test's energy by under 0.2 meV. Where the carrier leaves its orbital on the defect, the difference of the two curves is extended as a straight line. Levels have Kumagai and Oba's correction (Phys. Rev. B 89, 195205), and count from that method's own band edges. The ions beyond the cell are added, as a second vibration that a point charge displaces, to the relaxation energies, Huang–Rhys factors, light, barriers and cross-sections. Cross-sections follow Alkauskas, Yan and Van de Walle (Phys. Rev. B 90, 075202), on each method's anharmonic curves. All take HSE06's electron–phonon coupling with the bands within 26 meV of the edge, uncorrected for the cell's charge, and a point charge's Sommerfeld factor at HSE06's harmonic mean mass. That analysis is by our own code. There is no spin–orbit coupling, dispersion term, vibrational entropy or narrowing of the gap by vibrations.", "lab_check": {"result": "This kind missed most of the marks that were set before it was compared with measurements. Only its levels passed. The figures are HSE06's, mostly for Si, Ge and GaN, and no gate oxide or silicon nitride was checked.", "levels": "Passed in HSE06 and DD-r²SCAN, and missed in the other two. 55 of 57 were found, and missed by 0.13 eV on average (10% of the gap), and by up to 0.67. DD-r²SCAN's missed by 0.13, HISS's by 0.18 and r²SCAN's by 0.28. Differences within a host missed by 0.14 eV, which is 90% of their mean size, though those over 0.2 eV had the right sign in 93% of pairs. The only three in oxides (Ga₂O₃ and ZnO) were all about 0.4 eV too shallow (34 to 71% of their depth). HSE06's gaps of GaN and AlN are 8% too narrow, and the other hybrids' 5 to 16% too wide. Oxides' gaps may be further off.", "relaxation_energies": "Missed. 20 were too large by 0.17 eV on average (53% of the measured mean), as an offset and not a factor, and the other hybrids' were larger still. In GaN about 0.07 eV of that comes from how the measured ones are defined. Changes within a host were good to 28%, and those over 0.1 eV had the right sign in 96% of pairs. Ten phonon energies were 37% too low, largely as they leave out the ions beyond the cell.", "light": "Missed. All 16 energies were too low, by 0.45 eV on average (17%; DD-r²SCAN's missed by 12% and HISS's by 11%) and by up to 1.3 in ZnO, though changes over 0.2 eV within a host all had the right sign. Ten widths in GaN were within 11% on average, but their order was unreliable.", "cross_sections": "Missed badly. 30 of 44 got a value. The 16 that release under three times their relaxation energy were off by a median factor of 10, and by up to 10⁵. The other 14 were off by a median factor of about 6,000, and by up to 10¹⁰ or more, nearly all too low, as were all 7 at attractive centres.", "barriers": "Missed. The cross-sections' own had a value for only 11, which missed by 0.02 eV on average, or as much as their size. Of the 16 classical barriers on the curves, 8 were under 0.1 eV, and the rest were 0.12 to 2.3 eV. So a high barrier or a small cross-section here doesn't show that the real capture is slow."}, "known_error": "A random sample, of 69 levels of 25 defects, was repeated in HSE06 in a cell about twice as large, at one k-point. In gaps over 2 eV the levels moved by 0.3% of the gap on average, the relaxation energies by 1.5% of their mean and the barriers by 5% of theirs. In narrower gaps those were 1.3%, 7% and 27%, the last mostly in a few cases. Cross-sections typically moved under twofold, but at worst by over 10⁵ (in Ge). By the later, fuller set of those repeats, about one in nine distances between the minima, and one in seven Huang–Rhys factors, moved by 10% or more. Searching 26 crossings in all coordinates changed their barriers by about 20% of their mean, and lowered 5 by over 0.1 eV. In a small cell, VASP's HSE06 repeated 172 sums of the two relaxation energies to 0.3% of their mean in the wider gaps, and to 0.5% in the narrower. In one more it ended in another electronic state, and was 55% higher. A barrier that rests on an extended curve is rough. Searching 47 defects again, with three times the random moves, found a state that was over 0.1 eV lower at 5 of their 154 stable charges (3%), all in oxides.", "definitions": "Q is the mass-weighted distance along the straight line from the higher charge's minimum (x = 0) to the lower's (x = 1). A charge's relaxation energy is its energy at the other's structure above its own minimum. Its phonon energy is from the cell's curvature along Q about that minimum, and its Huang–Rhys factor counts the phonons in its relaxation. A barrier on the curves is the least classical energy at which the two states meet, with the carrier at its band's edge. Tunnelling or a crossing off the line can make a real activation energy far lower, and a repulsive centre's field adds to it. Marcus's is (released − λ)²/4λ, for the mean relaxation energy λ, where the two are within twofold. A capture is inverted if it releases more than the final charge's relaxation energy. Light's energies are vertical ones, between the level and that band's edge. They're given where they lie in the gap and both charges keep the carrier on the defect, and don't show that it glows. A width is at half height, for a Gaussian. It takes one vibration along the line for all those in the cell, and so is narrower than they would give wherever soft and stiff ones both take part. A cross-section is for direct capture by many phonons alone, into one final structure, and is the coefficient over √(3kT/m), with the density-of-states mass. It leaves out capture through excited or hydrogen-like states, other vibrations, Auger capture and light, so a real one can be far larger. The carrier is taken to be in its band, though many oxides trap holes by themselves. A host's atom between the sites, with an empty site beside it, has sometimes just swung aside by about 1 Å, with its bonds whole. A small v is a vacancy.", "notes_with_values_in_HSE06_unless_they_name_another_method": ["Some of these results are doubtful; see the notes after them."], "band_gap_eV": {"HSE06": 7.82, "DD-r²SCAN": 10.58, "HISS": 8.97, "r²SCAN": 6.61}, "level_above_valence_band_eV": {"HSE06": 1.78, "DD-r²SCAN": 2.86, "HISS": 2.1, "r²SCAN": 1.18}, "distance_between_the_minima_u½Å": {"HSE06": 3.95, "DD-r²SCAN": 4.31, "HISS": 4.18, "r²SCAN": 3.87}, "longest_move_of_an_atom_Å": {"HSE06": 0.32, "DD-r²SCAN": 0.33, "HISS": 0.33, "r²SCAN": 0.34}, "part_of_each_relaxation_energy_from_ions_beyond_the_cell_eV": 0.33, "states": [{"charge": 1, "net_spin_μB": 2, "structure_in_HSE06": "One Ir lies on a 4-fold site of Si, with 4 O at 1.80 to 1.83 Å.", "relaxation_energy_eV": {"HSE06": 1.18, "DD-r²SCAN": 1.28, "HISS": 1.28, "r²SCAN": 1.05}, "phonon_energy_meV": {"HSE06": 20, "DD-r²SCAN": 20, "HISS": 20, "r²SCAN": 20}, "Huang_Rhys_factor": {"HSE06": 44.0, "DD-r²SCAN": 51.0, "HISS": 50.0, "r²SCAN": 39.0}}, {"charge": 0, "net_spin_μB": 3, "structure_in_HSE06": "One O lies between the sites, with 1 Si at 1.61 Å and 1 Ir at 1.84 Å. One Ir lies on a 4-fold site of Si, with 4 O at 1.84 to 1.86 Å. A 2-fold site of O is empty, 1.04 Å from the O and 1.67 Å from the Ir. Those two atoms are 1.84 Å apart.", "relaxation_energy_eV": {"HSE06": 1.25, "DD-r²SCAN": 1.4, "HISS": 1.36, "r²SCAN": 1.14}, "phonon_energy_meV": {"HSE06": 24, "DD-r²SCAN": 24, "HISS": 24, "r²SCAN": 23}, "Huang_Rhys_factor": {"HSE06": 41.0, "DD-r²SCAN": 47.0, "HISS": 45.0, "r²SCAN": 38.0}}], "electron_capture": {"reaction": "Ir_Si(+1) + e⁻ → Ir_Si(0)", "centre": "attractive", "energy_released_eV": {"HSE06": 6.04, "DD-r²SCAN": 7.72, "HISS": 6.87, "r²SCAN": 5.43}, "barrier_rests_on_an_extended_curve_in": "HSE06, DD-r²SCAN, HISS and r²SCAN", "barrier_on_the_curves_eV": {"HSE06": "over 2.5", "DD-r²SCAN": "over 2.5", "HISS": "over 2.5", "r²SCAN": "over 2.5"}, "Marcus's_barrier_eV": {"HSE06": "over 2.5", "DD-r²SCAN": "over 2.5", "HISS": "over 2.5", "r²SCAN": "over 2.5"}, "emitted_light_eV": {"HSE06": 4.79, "DD-r²SCAN": 6.31, "HISS": 5.51, "r²SCAN": 4.28}, "its_width_at_0_K_eV": {"HSE06": 0.58, "DD-r²SCAN": 0.59, "HISS": 0.58, "r²SCAN": 0.56}, "absorbed_light_that_frees_the_carrier_eV": {"HSE06": 7.22, "DD-r²SCAN": 9.0, "HISS": 8.15, "r²SCAN": 6.47}, "doubts_on_the_cross_section": "In HSE06 the capture releases over three times its relaxation energy, where one vibration gives far too little, and other routes usually take over. The coupling along the line is very weak, as it is where symmetry forbids it, so other vibrations, or a band just past the edge, may carry the capture. An attractive centre often captures much faster through its hydrogen-like states.", "direct_multiphonon_cross_section_at_300_K_cm²": {"HSE06": "under 1e-24", "DD-r²SCAN": "under 1e-24", "HISS": "under 1e-24", "r²SCAN": "under 1e-24"}, "in_HSE06": {"coupling_eV_per_u½Å": 0.0014, "coupling_taken_at": "Ir_Si(0)", "Sommerfeld_factor_at_300_K": 25.0}}, "hole_capture": {"reaction": "Ir_Si(0) + h⁺ → Ir_Si(+1)", "centre": "neutral", "energy_released_eV": {"HSE06": 1.78, "DD-r²SCAN": 2.86, "HISS": 2.1, "r²SCAN": 1.18}, "barrier_rests_on_an_extended_curve_in": "HSE06, DD-r²SCAN, HISS and r²SCAN", "barrier_on_the_curves_eV": {"HSE06": 0.09, "r²SCAN": 0.01}, "Marcus's_barrier_eV": {"HSE06": 0.06, "DD-r²SCAN": 0.43, "HISS": 0.12, "r²SCAN": 0.0}, "emitted_light_eV": {"HSE06": 0.6, "DD-r²SCAN": 1.58, "HISS": 0.82, "r²SCAN": 0.14}, "its_width_at_0_K_eV": {"DD-r²SCAN": 0.57, "HISS": 0.58}, "absorbed_light_that_frees_the_carrier_eV": {"HSE06": 3.03, "DD-r²SCAN": 4.27, "HISS": 3.46, "r²SCAN": 2.33}, "direct_multiphonon_cross_section_at_300_K_cm²": {"HSE06": 8.7e-17, "DD-r²SCAN": 2.3e-20, "HISS": 2.9e-17}, "its_range_among_the_hybrids_in_decades": 3.6, "in_HSE06": {"coupling_eV_per_u½Å": 0.019, "coupling_taken_at": "Ir_Si(0)", "Sommerfeld_factor_at_300_K": 1.0, "coefficient_at_300_K_cm³_per_s": 4.9e-10, "cross_section_cm²": {"150 K": 5.2e-17, "450 K": 1.3e-16}, "its_activation_energy_near_300_K_eV": 0.02}}, "agreement_between_methods": {"the_level_lies": {"in the gap's lower half": "HSE06, DD-r²SCAN, HISS and r²SCAN"}, "the_lower_barrier_on_the_curves_is": {"the hole's": "HSE06, DD-r²SCAN, HISS and r²SCAN"}, "the_electron's_capture_is": {"inverted": "HSE06, DD-r²SCAN, HISS and r²SCAN"}, "the_hole's_capture_is": {"inverted": "HSE06, DD-r²SCAN, HISS and r²SCAN"}, "range_of_λ_among_the_hybrids_as_percent_of_its_mean": 10}, "atoms_in_HSE06": {"orbital_that_takes_the_carrier": "By Löwdin's projections at x = 0.5 and one k-point, which can make like atoms differ, it has 48% on Ir1 (mostly d), 21% on O2 (mostly p) and 21% on O1 (mostly p), and 0% on the half of the atoms that is furthest from the defect.", "columns": "atom | place at x = 0, in Å from the defect's middle | move to x = 1, in Å | moments at x = 0 and 1, in μB | Bader charges likewise", "nearest_atoms": ["Ir1 | 0.00 0.00 0.00 | -0.07 -0.13 0.03 | 1.13 1.89 | 2.10 1.89", "O1 | 0.31 -0.93 -1.51 | 0.17 0.08 -0.09 | 0.06 0.23 | -1.13 -1.31", "O2 | -0.96 -0.20 1.51 | -0.03 0.16 0.14 | 0.06 0.22 | -1.13 -1.31", "O3 | -1.24 1.11 -0.75 | -0.03 -0.11 -0.03 | 0.31 0.25 | -1.21 -1.31", "O4 | 1.58 -0.54 0.74 | -0.14 -0.25 0.14 | 0.31 0.25 | -1.22 -1.31", "Si1 | 1.12 -2.33 -1.94 | 0.04 0.08 -0.06 | 0.01 0.02 | 3.34 3.34", "Si2 | -2.58 -0.18 1.94 | 0.02 0.10 0.06 | 0.01 0.02 | 3.34 3.34", "Si3 | 2.66 -0.56 1.97 | -0.07 -0.04 0.01 | 0.02 0.02 | 3.35 3.34", "Si4 | -1.79 2.04 -1.98 | 0.04 -0.06 0.03 | 0.02 0.03 | 3.34 3.35", "O5 | 2.25 -1.86 2.79 | 0.11 0.03 0.17 | 0.02 0.01 | -1.66 -1.67"]}, "curves_in_HSE06": {"columns": "x | Q in u½Å | the cell's energy in eV above its own minimum, of Ir_Si(+1) | of Ir_Si(0). Brackets mark a point that the curve leaves out, as one charge's electrons are changing their state there or before it, and a dash one that wasn't obtained.", "points": ["-2.05 | -8.09 | 2.635 | (5.824)", "-1.46 | -5.78 | 1.382 | 4.190", "-0.92 | -3.62 | 0.575 | 2.827", "-0.42 | -1.65 | 0.127 | 1.711", "0.00 | 0.00 | 0.000 | 0.922", "0.25 | 0.99 | 0.049 | 0.542", "0.50 | 1.97 | 0.202 | 0.251", "0.75 | 2.96 | 0.467 | 0.065", "1.00 | 3.95 | 0.846 | 0.000", "1.37 | 5.41 | (1.482) | 0.153", "1.73 | 6.83 | – | 0.610", "2.09 | 8.27 | – | 1.404", "2.48 | 9.79 | – | 2.599"]}, "host_crystal": {"primitive_cell_Å": ["4.9192 0.0000 0.0000", "-2.4596 4.2602 0.0000", "0.0000 0.0000 5.4160"], "supercell_matrix": [[-2, 1, 0], [-2, -3, 0], [2, 1, 2]], "nearest_image_Å": 13, "means_over_directions_in_r²SCAN": {"optical_permittivity": 2.4, "static_permittivity": 4.5, "mean_longitudinal_optical_phonon_meV": 124}, "masses_of_one_band_and_valley_in_HSE06": {"electron": {"density_of_states": 0.49, "harmonic_mean": 0.49}, "hole": {"density_of_states": 4.2, "harmonic_mean": 3.0}}}, "notes_on_the_results": {"notes_with_values_in_HSE06_unless_they_name_another_method": ["This Ir_Si(+1) lies 0.59 eV above the lowest that was found at that charge, which has a net spin of 0 μB against this one's 2. The level between the two charges' lowest states is at 2.37 eV from the valence band's edge.", "One carrier changes the net spin by only 1 μB, so no single capture joins the two charges' lowest states.", "A level that involves a strongly relaxed state can depend on the cell. "]}, "run_times": ["HSE06 relaxation and search for lower electronic states in our DFT code, 4 runs (144 atoms): 27 to 45 s each on one H200.", "HSE06 in our DFT code: both charges' relaxations, the points of both curves, and the searches for lower electronic states (144 atoms): 186 s on one H200.", "HSE06 relaxation of the perfect supercell, and band edges in the primitive cell, in our DFT code (144 atoms): 15 s on one H200.", "HSE06 electron–phonon couplings with the band edges in our DFT code (144 atoms): 135 s on one H200.", "DD-r²SCAN in our DFT code: both charges' relaxations, the points of both curves, and the searches for lower electronic states (144 atoms): 388 s on one H200.", "DD-r²SCAN relaxation of the perfect supercell, and band edges in the primitive cell, in our DFT code (144 atoms): 16 s on one H200.", "HISS in our DFT code: both charges' relaxations, the points of both curves, and the searches for lower electronic states (144 atoms): 264 s on one H200.", "HISS relaxation of the perfect supercell, and band edges in the primitive cell, in our DFT code (144 atoms): 24 s on one H200.", "r²SCAN in our DFT code: both charges' relaxations, the points of both curves, and the searches for lower electronic states (144 atoms): 642 s on 32 vCPUs (AMD EPYC).", "r²SCAN relaxation of the perfect supercell, and band edges in the primitive cell, in our DFT code (144 atoms): 10 s on 32 vCPUs (AMD EPYC)."]}